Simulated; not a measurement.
{"property": "binding of a point defect to a dislocation", "host": "AlAs", "host_structure": "zinc-blende", "dislocation": "30° Shockley partial", "burgers_vector": "1/6⟨112⟩, 2.32 Å long", "line": "⟨110⟩", "glide_plane": "{111}", "core": "As core", "form": "glide set, with its core atoms paired along the line", "defect": "In in place of Al", "series": ["Substitutes for Al, and its vacancy, at the 30° Shockley partial (As core) in AlAs, by defect", "In in place of Al at the dislocations of AlAs, by dislocation"], "definition": "The defect's energy in the perfect crystal less that at its best place found at the core, each over the same cell without it, so that a positive value means attraction. The defect is defined by the atoms added and removed, and may take any shape. The main value has the Fermi level at the middle of each method's own gap, and on each side the charge that HSE06 makes stable there, among those found. The cores' own bands keep their filling.", "cell": "A periodic cell of 576 atoms, 16.1 Å long along the line, has two straight dislocations of opposite sign, joined by a ribbon of intrinsic stacking fault. Each lies 19 Å from the nearest other, and the cell was strained to cancel its mean stress, except along the line. The two cores are chemically unlike, and can carry opposite charges, which shifts each one's electrostatic potential. One dislocation takes the defect.", "method": "Plane-wave PAW DFT in our DFT code, at 0 K, with no vibrations or spin–orbit coupling. Every run has a cutoff of 330 eV (the middle of its fade, and below the program's default for many elements), with our DFT code's larger frozen core for As, and Gaussian smearing of 0.01 eV. r²SCAN relaxed the structures, at its own lattice. The values in HSE06 and a dielectric-dependent r²SCAN hybrid (12.1% exact exchange, which is 1/ε∞ in r²SCAN) are single points on those. Each supercell's energy follows our DFT code's search for lower electronic states, magnetic ones included. The reference is a perfect supercell of 576 atoms with the same length along the line. Forces are under 0.02 eV/Å, at the k-point (¼, ¼, ¼). Charged cells have Kumagai and Oba's correction, with r²SCAN's static permittivity (a mean of 10.3), and the two cells are aligned by the potential at the atoms farthest from the cores. A charge counts only where our own test finds its carriers bound to the defect, and not spread through the cell or along a core. A carrier that only a hybrid's own relaxation would trap is missed.", "search": "At the core the learned potential PET-MAD made 67 relaxations, from unlike sites and from random leaps. At each charge of the main search another learned potential relaxed 47 starts. DFT relaxed 20 structures: the lowest of those and some sites picked for their strain or bonding, and at other charges its own lowest and some with a bond opened. The perfect crystal was searched likewise, with 4 in DFT.", "known_errors": "This kind of calculation missed its small check against measurements. In Si, r²SCAN binds neutral O 44% and neutral B 90% more strongly than measured, and neutral Au 53% more weakly, though measurements average over sites. A weaker check of sites, mostly against images of nitride alloys, passed with 9 of 10: in eight cases in GaN, AlN and diamond (four from one experiment) r²SCAN puts the solute on the observed side of the core, as its size alone would, and in GaN it picks the dislocation that gathers more Al, but not the one that gathers more Mg. Binding energies in other hosts, and the charge levels, are unchecked. In 15 repeats, a cell with 1.8 times the atoms changed r²SCAN's binding by 0.025 eV (3%) on average, and by up to 0.08 eV (20%) for a charged dopant in GaAs. In 5, a longer line changed it by 0.016 eV (1%) on average. In 29 random cases, two searches from different seeds, one twice as wide and neither with exchanges of atoms, gave main values within 0.05 eV in 25. For a vacancy and an interstitial in SiC they differed by 0.6 and 0.7 eV (19 and 66%). In 6 cases the energy at some charge differed by over 0.1 eV, so the other charges and the levels are less sure. On 67 bindings in 14 semiconductors, r²SCAN in VASP differed by 0.024 eV (2%) on average, and at most by 0.18 eV (43%), for Cu in InP. That leaves out five in which VASP ended in another spin state, and those in which it gave no value. In 58 tests of r²SCAN, PBEsol and RPBE on small cells, these settings gave forces within 0.5% of those at 600 eV with the default cores.", "charge": {"at_the_core": 0, "in_the_perfect_crystal": 0}, "binding_energy_eV": {"r²SCAN": 0.19, "HSE06": 0.19, "dielectric-dependent r²SCAN hybrid": 0.19}, "agreement": "All find attraction. They span 0.00 eV, or 0% of their mean size.", "by_charge": {"+2": {"r²SCAN at the core": "changes the other dislocation's bonds, probably by passing carriers to it", "r²SCAN in the perfect crystal": "leaves holes in a band"}, "0": {"r²SCAN at the core": "4 As at 2.59–2.68 Å, 0.0 μB", "r²SCAN in the perfect crystal": "4 As at 2.60–2.61 Å, 0.0 μB", "binding_eV": {"r²SCAN": 0.19, "HSE06": 0.19}}, "−2": {"r²SCAN at the core": "4 As at 2.62–2.69 Å, 0.0 μB, but not stable while the clean core is neutral, so the core itself may hold these carriers", "r²SCAN in the perfect crystal": "leaves electrons in a band"}}, "charge_levels": {"about": "Transitions between the charges that count, in eV above the perfect crystal's valence edge, so with no shallow, hydrogen-like ones. HSE06 has only the charges that r²SCAN makes stable in or near its gap, at the core or in the crystal. The core's are given only within the window in which the clean core stays neutral, as judged by the clean array's bands and by opening a bond to trap two carriers.", "r²SCAN": {"crystal's_gap": 1.81, "in_the_perfect_crystal": "none found", "window": [0.69, 1.05], "at_the_core": "none found", "binding_eV_with_the_Fermi_level_at_the_window's_ends": [0.19, 0.22]}, "HSE06": {"crystal's_gap": 2.09, "in_the_perfect_crystal": "none found", "window": [0.68, 1.34], "at_the_core": "none found", "binding_eV_with_the_Fermi_level_at_the_window's_ends": [0.19, 0.21]}}, "by_place": {"about": "r²SCAN's binding at each unlike place that it relaxed, with the charge 0 there and in the perfect crystal. It leaves out 2 where the defect didn't hold that charge or the other dislocation changed, which may be lower.", "columns": ["x from the core's middle (Å)", "y", "the clean site's volume (% over the crystal's)", "nearest atoms", "binding (eV)"], "rows": [[0.4, 3.3, 5.1, "4 As at 2.59–2.68 Å", 0.19], [0.4, 3.3, 3.2, "4 As at 2.59–2.68 Å", 0.18], [-2.3, 0.1, 7.2, "4 As at 2.62–2.67 Å", 0.18], [1.9, 0.1, 7.8, "4 As at 2.62–2.67 Å", 0.17], [-8.9, 10.0, 0.1, "4 As at 2.60–2.61 Å", 0.01, "between the dislocations"], [2.1, 0.1, -0.8, "4 As at 2.59–2.62 Å", -0.03], [1.0, -6.7, -2.7, "4 As at 2.57–2.59 Å", -0.14]]}, "structures_in_r²SCAN": {"about": "Of the main states. Atoms are given in Å from the guest, with z along the line, and at the core y normal to {111}. The crystal's nearest neighbours are 2.46 Å apart. A Löwdin charge depends on its basis, and suits only a comparison of the two places.", "clean_core": {"period_ang": 8.03, "in_8.03_ang_of_line": {"rings_of_3_4_5_or_7_atoms": {"5": 3}, "atoms_without_their_four_usual_neighbours": {"As bonded to 3 Al and 1 As": 2}}, "shortest_and_longest_bonds_ang": {"Al–As": [2.41, 2.55], "As–As": [2.53, 2.53]}, "least_and_greatest_bond_angle_deg": [91, 125]}, "at_the_core": {"ang_from_the_core's_middle": 3.3, "side": "away from the extra half-plane (stretched)", "clean_site's_Voronoi_volume_percent_over_the_crystal's": 5.1, "clean_site's_neighbours": {"As": 4}, "electron's_potential_energy_at_the_clean_site_over_the_far_atoms'_eV": -0.4, "nearest_atoms": "4 As at 2.59–2.68 Å", "ang_off_its_site": 0.03, "host_atoms_that_moved_over_0.3_bonds": 0, "Lowdin_charge_e": 0.3, "moment_added_to_the_cell_muB": 0.0, "atoms": ["In 0.00 0.00 0.00", "As 1.32 -0.82 -2.08", "As 0.00 2.63 -0.05", "As -2.50 -0.80 -0.38", "As 1.29 -0.84 2.20", "Al 1.61 -3.21 -1.59", "Al -3.60 0.09 1.65", "Al -0.01 0.02 4.04", "Al -0.02 0.02 -4.05", "Al 3.61 0.09 -1.86", "Al -1.19 3.38 1.94", "Al 2.35 3.39 0.06", "Al -1.19 3.38 -2.10", "Al 3.60 0.07 2.20", "Al -2.72 -3.20 -0.90", "Al -3.62 0.11 -2.39"]}, "in_the_perfect_crystal": {"nearest_atoms": "4 As at 2.60–2.61 Å", "ang_off_its_site": 0.0, "host_atoms_that_moved_over_0.3_bonds": 0, "Lowdin_charge_e": 0.29, "moment_added_to_the_cell_muB": 0.0, "relaxation_volume_from_the_cell's_pressure_ang3": 9.7, "atoms": ["In 0.00 0.00 0.00", "As 1.23 -0.87 2.12", "As 1.23 -0.87 -2.12", "As 0.00 2.60 0.00", "As -2.46 -0.87 0.00", "Al 0.00 0.00 4.05", "Al 0.00 0.00 -4.05", "Al 2.34 3.31 0.00", "Al 3.51 0.00 2.03", "Al 3.51 0.00 -2.03", "Al -2.34 -3.31 0.00", "Al -1.17 3.31 2.03", "Al -3.51 0.00 2.02", "Al 1.17 -3.31 2.03", "Al 1.17 -3.31 -2.03", "Al -1.17 3.31 -2.03", "Al -3.51 0.00 -2.03"]}}, "run_times": ["r²SCAN relaxation of the host alone in the dipole's cell, with a search for lower electronic states, in our DFT code (576 atoms): 28 s on one H100.", "a search of a defect's sites and shapes, with the learned potential PET-MAD, 2 runs (576 atoms): 173 to 231 s each on 16 vCPUs (AMD EPYC).", "r²SCAN relaxation of the defect in the dipole's cell, with a search for lower electronic states, in our DFT code, 20 runs (576 atoms): 28 to 149 s each on one H100.", "relaxations with a learned potential, and not DFT, 6 runs (576 atoms): 4 to 11 s each on one shared H100.", "r²SCAN relaxation of the host after the guest has left, in the dipole's cell, with a search for lower electronic states, in our DFT code (576 atoms): 49 s on one H100.", "HSE06 single point of the defect in the dipole's cell, with a search for lower electronic states, in our DFT code, 2 runs (576 atoms): 49 s each on one H100.", "HSE06 single point of the host alone in the dipole's cell, with a search for lower electronic states, in our DFT code (576 atoms): 48 s on one H100.", "r²SCAN relaxation of carriers that the clean core traps, in the dipole's cell, with a search for lower electronic states, in our DFT code, 2 runs (576 atoms): 32 to 42 s each on one H100.", "HSE06 single point of carriers that the clean core traps, in the dipole's cell, with a search for lower electronic states, in our DFT code (576 atoms): 60 s on one H100.", "dielectric-dependent r²SCAN hybrid single point of the defect in the dipole's cell, with a search for lower electronic states, in our DFT code (576 atoms): 68 s on one H100.", "dielectric-dependent r²SCAN hybrid single point of the host alone in the dipole's cell, with a search for lower electronic states, in our DFT code (576 atoms): 67 s on one H100.", "r²SCAN relaxation of the host alone in the perfect supercell, with a search for lower electronic states, in our DFT code (576 atoms): 24 s on one H100.", "r²SCAN relaxation of the defect in the perfect supercell, with a search for lower electronic states, in our DFT code, 4 runs (576 atoms): 26 to 35 s each on one H100.", "HSE06 single point of the defect in the perfect supercell, with a search for lower electronic states, in our DFT code (576 atoms): 51 s on one H100.", "HSE06 single point of the host alone in the perfect supercell, with a search for lower electronic states, in our DFT code (576 atoms): 50 s on one H100.", "dielectric-dependent r²SCAN hybrid single point of the defect in the perfect supercell, with a search for lower electronic states, in our DFT code (576 atoms): 71 s on one H100.", "dielectric-dependent r²SCAN hybrid single point of the host alone in the perfect supercell, with a search for lower electronic states, in our DFT code (576 atoms): 72 s on one H100."]}